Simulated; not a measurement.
{"material": "amorphous Hf₆₅Si₂₂Y₁₃ oxide", "family": "amorphous high-κ oxides", "design": {"base": "Hf", "second": "Si", "second_percent": 22, "third": "Y", "third_percent": 13, "fourth": null, "fourth_percent": 0, "nitrogen": 0}, "nominal_atomic_percent": {"Hf": 22.15, "O": 65.93, "Si": 7.5, "Y": 4.43}, "method": "One cell of this glass, which learned potentials quenched from the melt and DFT then relaxed. One cell's values scatter about the glass's. Springs kept the hot anions from pairing. So fast a quench leaves more disorder than a real glass has, and the composition may really crystallise or unmix. VASP then calculated the cells in r²SCAN+rVV10 at one k-point, without spin. A cell counts as relaxed if no force is over 0.15 eV/Å. A learned potential proposes how the ions follow a strain or a field, and directions in which it slides are pinned. That can leave one cell's modulus a fifth too high. The moduli are Voigt's averages, an upper bound. Neighbours are counted within 1.32 times the cation's usual distance to its three nearest anions, and their means are over the cations. The mean bond length averages each kind of bond's median. The formation energy is from the elements' crystals and molecules, whose runs had their own cutoff and k-meshes, with no correction. The electrons' responses are plain r²SCAN's. The spectrum is of independent electrons on a finer mesh, with the empty bands raised by HSE06's shift. Tauc's line is fitted where α is 30,000 to 200,000 per cm, and no gap is given where it ends well below the cells' lowest transitions. The index is at 633 nm, from ε∞ in a finite field, with that spectrum's dispersion.", "check_against_measurements": {"summary": "Against measurements on dense films and bulk glasses of oxides and oxynitrides, this method's mean error, and its root-mean-square error in a change, were: density 1% low and 5% (45 cases); Young's modulus 18% low and 21% (29 cases); index 1% high and 3% (34 cases); dielectric constant κ 3% low and 37% (76 cases); Tauc gap 13% low and 23% (31 cases, and 1 with no value). Over amorphous materials of all sorts, they were 1% high and 2% for 50 bond lengths, and 1% high and 13% for 53 coordination numbers. No formation energy or thermal conductivity was compared.", "properties": {"density": {"bar": "met", "least_change_taken_as_resolved": "12%"}, "Young's modulus": {"bar": "missed, with an error in a change of 21% (23% among films), against a bar of 11% and 64% for predicting no change", "least_change_taken_as_resolved": "26%"}, "refractive index": {"bar": "missed, with an error in a change of 4.1% among films, against a bar of 3.5% and 19% for predicting no change", "least_change_taken_as_resolved": "7%"}, "dielectric constant κ": {"bar": "missed, with an error in a change of 37% (45% among films), against a bar of 15% and 90% for predicting no change", "least_change_taken_as_resolved": "57%"}, "Tauc gap": {"bar": "missed, with an error in a change of 23%, against a bar of 9% and 39% for predicting no change", "least_change_taken_as_resolved": "26%"}, "mean bond length": {"bar": "missed, with an error in a change of 2.7% among films, against a bar of 2% and 22% for predicting no change", "least_change_taken_as_resolved": "4%"}, "mean coordination number": {"bar": "missed, with an error in a change of 13% (15% among films), against a bar of 10% and 69% for predicting no change", "least_change_taken_as_resolved": "17%"}}}, "atoms_in_the_cell": {"Hf": 22, "O": 64, "Si": 7, "Y": 4}, "density_g_per_cm3": 7.485, "youngs_modulus_gpa": 141.254, "mean_coordination": 5.879, "mean_bond_length_angstrom": 2.071, "formation_energy_ev_per_atom": -3.567, "bulk_modulus_gpa": 104.586, "shear_modulus_gpa": 55.398, "failures": [], "structure_from_the_learned_potential": {"cubic_cell_side_angstrom": 10.74, "positions_angstrom": {"Hf": [[3.301, 9.095, 9.479], [3.663, 6.604, 6.929], [8.106, 0.127, 7.445], [8.155, 3.985, 1.492], [5.977, 1.916, 3.982], [3.242, 6.353, 0.659], [5.048, 3.892, 0.957], [3.28, 3.18, 5.933], [9.136, 3.049, 7.222], [8.337, 9.767, 4.538], [0.343, 0.694, 5.408], [9.136, 6.068, 6.936], [6.387, 6.358, 9.983], [10.16, 0.728, 1.846], [6.588, 7.189, 2.445], [1.169, 1.167, 8.789], [2.524, 8.268, 3.712], [10.18, 5.906, 9.765], [9.846, 6.714, 3.284], [4.855, 1.253, 8.772], [2.922, 3.943, 9.301], [3.353, 10.655, 5.976]], "O": [[10.63, 2.398, 4.469], [7.566, 7.137, 6.455], [8.282, 6.215, 9.181], [4.765, 1.435, 5.669], [6.863, 4.4, 10.694], [5.019, 7.965, 6.527], [10.477, 1.358, 10.405], [6.866, 3.652, 4.576], [10.686, 9.713, 0.993], [5.579, 5.899, 8.108], [9.377, 2.553, 2.019], [10.087, 4.525, 8.25], [1.918, 7.995, 0.224], [5.039, 4.805, 6.064], [6.582, 0.344, 8.744], [0.014, 1.805, 7.199], [10.097, 7.064, 5.232], [4.489, 7.702, 10.335], [4.395, 3.59, 4.066], [2.925, 2.142, 7.965], [2.265, 1.503, 5.377], [3.195, 6.886, 2.541], [0.073, 4.865, 3.264], [2.463, 7.217, 5.456], [1.62, 9.769, 4.906], [1.21, 1.554, 2.011], [8.503, 1.969, 8.843], [9.674, 9.966, 6.164], [2.047, 10.57, 9.995], [4.68, 0.889, 2.644], [7.235, 7.653, 0.575], [1.615, 5.311, 10.219], [5.388, 5.952, 1.318], [6.595, 8.347, 8.693], [4.051, 10.316, 7.862], [7.578, 4.441, 7.162], [5.743, 9.097, 2.226], [4.612, 10.543, 10.389], [8.213, 0.427, 0.501], [9.3, 10.29, 8.954], [5.755, 6.117, 3.952], [4.223, 9.542, 4.396], [4.353, 5.095, 10.052], [3.086, 4.252, 1.409], [9.738, 4.449, 0.329], [1.735, 4.118, 5.17], [1.782, 2.571, 10.211], [9.937, 10.676, 3.706], [8.18, 5.708, 2.543], [7.121, 0.335, 3.81], [10.453, 7.131, 8.026], [6.393, 2.961, 2.124], [4.371, 2.428, 10.422], [5.393, 3.126, 7.999], [8.186, 1.583, 6.164], [2.59, 7.803, 8.076], [1.515, 10.474, 7.253], [8.265, 8.136, 3.391], [7.028, 9.586, 6.284], [0.702, 7.982, 2.777], [10.262, 7.031, 0.862], [9.785, 4.464, 5.692], [3.108, 9.698, 2.169], [2.916, 4.723, 7.443]], "Si": [[5.601, 4.642, 4.499], [9.042, 0.847, 9.915], [6.0, 4.495, 7.43], [6.514, 8.189, 7.072], [4.563, 10.018, 2.847], [0.216, 3.957, 4.652], [0.554, 8.265, 1.098]], "Y": [[6.618, 9.631, 10.599], [2.994, 0.959, 0.943], [0.754, 8.415, 6.659], [0.828, 3.64, 1.263]]}}, "structure_relaxed_by_dft": {"cubic_cell_side_angstrom": 10.688, "positions_angstrom": {"Hf": [[3.277, 9.031, 9.446], [3.647, 6.552, 6.885], [8.18, 0.196, 7.444], [8.103, 3.959, 1.52], [6.005, 1.879, 4.001], [3.196, 6.271, 0.638], [5.025, 3.831, 0.953], [3.261, 3.138, 5.906], [9.119, 3.091, 7.083], [8.291, 9.641, 4.59], [0.37, 0.677, 5.379], [9.063, 6.097, 6.902], [6.326, 6.309, 9.93], [10.072, 0.708, 1.909], [6.55, 7.137, 2.431], [1.044, 1.066, 8.785], [2.518, 8.209, 3.674], [10.125, 5.869, 9.71], [9.798, 6.693, 3.239], [4.871, 1.212, 8.701], [2.932, 3.848, 9.239], [3.358, 10.577, 5.955]], "O": [[10.542, 2.399, 4.491], [7.528, 7.21, 6.375], [8.225, 6.178, 9.082], [4.771, 1.407, 5.675], [6.826, 4.375, 10.656], [4.969, 7.968, 6.511], [10.388, 1.606, 10.524], [6.859, 3.658, 4.528], [10.575, 9.684, 0.948], [5.543, 5.886, 8.041], [9.298, 2.533, 2.103], [10.043, 4.527, 8.174], [1.878, 7.933, 0.21], [4.996, 4.755, 6.019], [6.64, 0.333, 8.761], [0.006, 1.811, 7.14], [10.043, 7.099, 5.193], [4.452, 7.627, 10.286], [4.384, 3.531, 4.022], [2.926, 2.071, 7.895], [2.272, 1.472, 5.31], [3.104, 6.771, 2.523], [0.075, 4.845, 3.199], [2.454, 7.161, 5.416], [1.627, 9.697, 4.874], [1.191, 1.487, 2.061], [8.454, 2.081, 8.778], [9.638, 9.916, 6.197], [1.986, 10.47, 9.972], [4.672, 0.891, 2.665], [7.195, 7.582, 0.564], [1.582, 5.238, 10.146], [5.327, 5.891, 1.329], [6.562, 8.314, 8.683], [4.057, 10.222, 7.833], [7.544, 4.463, 7.07], [5.727, 9.047, 2.19], [4.574, 10.477, 10.329], [8.173, 0.448, 0.471], [9.629, 10.563, 8.894], [5.685, 6.111, 3.951], [4.222, 9.466, 4.373], [4.339, 5.04, 9.983], [3.049, 4.141, 1.34], [9.646, 4.423, 0.321], [1.743, 4.107, 5.119], [1.817, 2.457, 10.139], [9.876, 10.578, 3.751], [8.12, 5.678, 2.556], [7.095, 0.254, 3.8], [10.379, 7.14, 8.013], [6.372, 2.899, 2.117], [4.388, 2.382, 10.339], [5.381, 3.107, 7.956], [8.071, 1.599, 6.12], [2.572, 7.737, 8.039], [1.521, 10.421, 7.202], [8.217, 8.094, 3.345], [6.989, 9.634, 6.334], [0.684, 7.991, 2.751], [10.173, 6.997, 0.873], [9.75, 4.521, 5.624], [3.113, 9.629, 2.139], [2.906, 4.671, 7.405]], "Si": [[5.56, 4.614, 4.453], [9.018, 1.044, 9.914], [5.972, 4.476, 7.375], [6.462, 8.218, 7.061], [4.561, 9.967, 2.838], [0.227, 3.962, 4.594], [0.52, 8.243, 1.081]], "Y": [[6.579, 9.585, 10.597], [2.97, 0.948, 0.942], [0.775, 8.352, 6.624], [0.775, 3.534, 1.19]]}}, "run_times": ["melt and quench on the learned potential PET-MAD-S 1.6 (with VASP's single points, to correct its pressure), 6 runs (97 to 102 atoms): 7,162 to 8,321 s each on 4 vCPUs (AMD EPYC).", "r²SCAN+rVV10 relaxation in VASP, 6 runs (97 to 102 atoms): 331 to 1,565 s each on 16 vCPUs (AMD EPYC, Intel Xeon).", "r²SCAN response to a field in VASP, 4 runs (97 to 102 atoms): 1,129 to 1,805 s each on 16 vCPUs (AMD EPYC, Intel Xeon).", "r²SCAN+rVV10 force constants in VASP, 4 runs (97 to 102 atoms): 681 to 1,827 s each on 16 vCPUs (AMD EPYC, Intel Xeon).", "r²SCAN+rVV10 elastic constants in VASP, 6 runs (97 to 102 atoms): 759 to 1,452 s each on 16 vCPUs (AMD EPYC, Intel Xeon).", "HSE06 levels in VASP, 4 runs (97 to 102 atoms): 171 to 609 s each on 16 vCPUs (AMD EPYC).", "r²SCAN optical spectrum in VASP, 4 runs (97 to 102 atoms): 573 to 972 s each on 16 vCPUs (AMD EPYC, Intel Xeon)."]}